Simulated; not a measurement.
{"formula": "Ca3Co4Sn13", "space_group": "Pm-3n", "property": "relaxed structure and formation energy", "method": {"name": "r²SCAN", "program": "dft", "known_error": "On alloys and other crystals with few anions or none in our tests, it missed measured formation enthalpies by 0.05 eV per atom and volumes by 1.5% on average. Its competing phases and elements may have used any of our builds. Put on one zero, their energies agreed within 0.13 meV per atom in nine of ten, but about one magnetic run in fifty ended in another state."}, "notes": ["A learned potential took the relaxation's first steps, and DFT finished it. No distortion of lower symmetry was looked for, except any that an order of spins or orbitals brings, so the crystal may be unstable against one.", "The values with spin–orbit coupling rest on a further run, with no atom moved. All the others leave it out.", "The hull is built from a list of measured and predicted phases of these elements, in the same method. Most of those were relaxed by a learned potential and then loosely by DFT, which in a few left the potential's cell as it was.", "In our tests the cohesive energies of 22 transition metals missed by 0.4 eV per atom on average, and a compound carries its elements' errors in proportion.", "The states at the Fermi level are averaged over about 0.1 eV.", "A label such as Sn1 counts that element's sites, in the structure's order.", "The formation energy is relative to fcc Ca, ferromagnetic fcc Co (lower in r²SCAN than its usual form) and grey Sn.", "Our list of phases has no other structure of this formula, so none was compared.", "r²SCAN puts the magnetic metals Cr, Fe and Co too low in energy beside many of their compounds, so one that has been made can seem unstable, most of all where that element is among its competing phases. In our tests, the formation energies of CoSb, Co₂P, Zr₂Co, HfCo₂, FeGe, FeSi and Cr₃Si lay about 0.1 to 0.2 eV per atom above measured ones, but those of Pt's alloys with Cr or Fe (CrPt₃, FePt, FePt₃ and Fe₃Pt) lay about as far below. r²SCAN puts grey tin, the reference for Sn, about 0.1 eV per atom too far below white tin, the metal (against the real difference in Mehl et al., arXiv:2010.07168). So a metal's formation energy can be about 0.1 eV too high for each Sn atom, as our fit to measured intermetallics also finds, with a wide scatter. That changes its energy above the hull only where elemental Sn is a competing phase."], "structure": {"cell": {"a": 9.565}, "sites": [["Ca", "6c", 0.25, 0, 0.5], ["Co", "8e", 0.25, 0.25, 0.25], ["Sn", "2a", 0, 0, 0], ["Sn", "24k", 0, 0.1585, 0.3004]], "relaxed_in": "r²SCAN", "before_relaxation": {"source": "a calculated one from the Materials Project", "space_group": "Pm-3n", "cell": {"a": 9.639}, "sites": [["Ca", "6c", 0.25, 0, 0.5], ["Co", "8e", 0.25, 0.25, 0.25], ["Sn", "2a", 0, 0, 0], ["Sn", "24k", 0, 0.1574, 0.3014]]}}, "values": {"formation_energy_eV_per_atom": -0.194, "energy_above_hull_meV_per_atom": 53, "cohesive_energy_eV_per_atom": 3.57, "band_gap_eV": 0.0, "states_at_fermi_level_per_eV_per_atom": 0.54, "unenhanced_sommerfeld_coefficient_mJ_per_K2_per_mol_of_atoms": 1.27, "density_g_per_cm3": 7.21, "volume_Å3_per_atom": 21.88, "magnetic_order": "none", "formation_energy_with_spin_orbit_eV_per_atom": -0.193, "band_gap_with_spin_orbit_eV": 0.0, "states_at_fermi_level_with_spin_orbit_per_eV_per_atom": 0.54, "dimensions_of_bonding": 3, "is_polar": false, "nearest_neighbours_Å": {"Co–Sn": 2.59, "Sn–Sn": 3.03, "Ca–Sn": 3.3}, "neighbours": {"Ca": "12 Sn (4 at 3.30 and 8 at 3.41 Å) and 4 Co at 3.38 Å", "Co": "6 Sn at 2.59 Å and 3 Ca at 3.38 Å", "Sn1": "12 Sn at 3.25 Å [icosahedron]", "Sn2": "2 Co at 2.59 Å (135° apart), 4 Sn (1 at 3.03, 2 at 3.22 and 1 at 3.25 Å) and 3 Ca (1 at 3.30 and 2 at 3.41 Å)"}, "lowest_mixture_of_other_formulas": [{"formula": "CaSn2", "space_group": "R-3m", "share_of_atoms": 0.45, "formation_energy_eV_per_atom": -0.548, "structure_is_by_analogy": true}, {"formula": "Sn", "share_of_atoms": 0.35}, {"formula": "Co", "share_of_atoms": 0.2}], "energy_above_that_mixture_meV_per_atom": 53}, "measured": ["Measured: band gap 0 eV (Pr3Rh2Sn13 type, cP40, a metal, no gap)."], "notes_on_the_results": {"notes": ["The relaxed crystal is itself among the listed phases, one from the Materials Project, and the Materials Project or the COD lists a sample in its space group.", "No lower state came from starting with parallel or opposed spins."]}, "run_times": {"relaxation_and_ground_state": ["The learned potential PET-OMat, first guess at the structure, which DFT may not use (40 atoms): 7 s on 4 vCPUs (Intel Xeon).", "r²SCAN single point, 11 runs: from 12 s (40 atoms, 54 k-points, light settings) to 1.8 min (80 atoms, 32 k-points, spin-polarised, light settings) on 16 vCPUs, summing to 6.5 min.", "r²SCAN relaxation, 2 runs (40 atoms): 29 s (108 k-points, 3 steps) and 32 s (54 k-points, 5 steps) on 16 vCPUs.", "r²SCAN single point with band energies (40 atoms, 54 k-points, bands at 19 k-points): 27 s on 16 vCPUs (AMD EPYC).", "r²SCAN single point with density of states (40 atoms, 3×3×3 k-mesh, 6×6×6 k-mesh for the density of states): 22 s on 16 vCPUs (AMD EPYC).", "r²SCAN+SOC single point with density of states (40 atoms, 3×3×3 k-mesh, 6×6×6 k-mesh for the density of states): 99 s on 16 vCPUs (AMD EPYC).", "Together these used 2.7 vCPU-hours."]}}